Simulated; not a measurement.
{"formula": "Cu6SnWS8", "space_group": "F-43m", "property": "surface energy and band edges", "of": {"face": "(1 0 0)", "terminations": ["half a plane of S, with Cu4W at 1.30 Å beneath it as cut", "half a plane of S, with Cu2Sn at 1.41 Å beneath it as cut"]}, "method": {"name": "r²SCAN on a slab", "program": "dft"}, "notes": ["The cut leaves half of one plane on each side, and a face that ends in a whole plane can have very different values.", "The slab's two sides differ, so its energy and stress are their means, and any pair of numbers is in the order of the terminations.", "The slab is bare and stoichiometric. A learned potential (PET-OMat) chose its cut.", "The values leave out spin–orbit coupling.", "The remaining notes are on the crystal's structure and ground state.", "r²SCAN puts Cu's and Ag's filled d levels too high, so such a compound's gap is typically 0.6 to 1.1 eV too narrow, and can close."], "caution": "Some of these results are doubtful; see the notes after them.", "values": {"mean_surface_energy_J_per_m2": null, "ionisation_energy_eV": null, "electron_affinity_eV": null}, "structure": {"cell": {"a": 10.808}, "sites": [["Cu", "24f", 0.2515, 0, 0], ["Sn", "4c", 0.25, 0.25, 0.25], ["W", "4a", 0, 0, 0], ["S", "16e", 0.3803, 0.3803, 0.3803], ["S", "16e", 0.8795, 0.8795, 0.8795]], "relaxed_in": "r²SCAN", "starting_structure": "a calculated one from the Materials Cloud three-dimensional crystals database, as copied in the data set Massive Atomic Diversity", "slab": {"atoms": 48, "thickness_A": 16.2, "surface_cell": {"a": 7.64, "b": 7.64, "gamma": 90.0}}}, "ground_state": {"method": "r²SCAN", "program": "dft", "energy_above_hull_meV_per_atom": 0, "magnetic_order": "none"}, "notes_on_the_results": {"notes": ["As cut, the slab seems to have an electric field inside, from a polar cut or from charge that passes between its sides, and it wasn't relaxed. Another termination of this face needn't have one. Such a field tilts a slab's levels, and makes its energy depend on its thickness. So its figures are unreliable, and none is given as a value.", "The cut breaks 10.3 Cu–S (2.30 to 2.32 Å) bonds per nm², besides 1.7 Cu–W (2.72 Å) contacts, for the two new faces together.", "The remaining notes are on the crystal's structure and ground state.", "Learned potentials relaxed some other structures of this formula and put them higher, and DFT didn't calculate them, so one may still be lower."], "on_the_method": {"known_error": "None applies, since it gives no value."}}, "run_times": {"this_property": ["The learned potential PET-OMat, first guess at the structure, which DFT may not use (16 atoms): 10 s on 4 vCPUs (AMD EPYC).", "The learned potential PET-OMat, screening and relaxations of candidate slabs, 5 runs (at most 128 atoms): from 75 s (1 face) to 5.2 min (7 faces) on 16 vCPUs, summing to 17 min.", "r²SCAN relaxation in a fixed cell, 2 runs (9 k-points, cell with vacuum, 5 steps): 72 s (48 atoms) and 2.7 min (80 atoms) on 16 vCPUs (Intel Xeon).", "r²SCAN single point, 19 runs: from 14 s (48 atoms, 6 k-points, cell with vacuum) to 16 min (128 atoms, 32 k-points, cell with vacuum) on 16 vCPUs, summing to 66 min.", "r²SCAN single point, 5 runs (16 atoms): from 43 s (96 k-points) to 2.5 min (176 k-points) on 4 vCPUs (Intel Xeon), summing to 7.1 min.", "r²SCAN single point with band energies (80 atoms, 12 k-points, bands at 14 k-points, cell with vacuum): 4.8 min on 16 vCPUs (Intel Xeon).", "r²SCAN single point with band energies (16 atoms, 4×4×4 k-mesh, bands at 1 k-point): 16 s on 4 vCPUs (Intel Xeon).", "HSE06 single point, 2 runs: 30 s (16 atoms, 4×4×4 k-mesh) and 3.4 min (48 atoms, 6 k-points, cell with vacuum) on 16 vCPUs.", "Together these used 26 vCPU-hours.", "These runs were for 7 cuts of its faces together."]}}